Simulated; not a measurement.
{"formula": "BaPdIrO6", "space_group": "P312", "property": "a calculation that gave no result", "of": {"calculation": "the phonons' Boltzmann equation", "settings": {"functional": "r2SCAN", "temperature": 300, "grain": 100}}, "method": {"name": "the phonons' Boltzmann equation, for the crystal as relaxed in r²SCAN", "program": "dft"}, "notes": ["The remaining notes are on the crystal's structure and ground state.", "The magnetic orders were compared without spin–orbit coupling, which is strong on Ir, and can change which is lowest.", "r²SCAN can choose the wrong magnetic order, or give one to a crystal that really has none."], "caution": "The crystal's structure or ground state is in some doubt; see the notes after the results.", "structure": {"cell": {"a": 5.228, "c": 5.766}, "sites": [["Ba", "1a", 0, 0, 0], ["Pd", "1d", "1/3", "2/3", 0.5], ["Ir", "1f", "2/3", "1/3", 0.5], ["O", "6l", 0.3784, 0.0094, 0.6859]], "relaxed_in": "r²SCAN", "starting_structure": "a calculated one from the Alexandria database"}, "ground_state": {"method": "r²SCAN", "program": "dft", "energy_above_hull_meV_per_atom": 11, "magnetic_order": "antiferromagnetic"}, "notes_on_the_results": {"notes": ["The conductivity isn't settled, since in 7 of the 39 pairs of displaced supercells the electrons settled with other magnetic moments than the crystal's at rest.", "The remaining notes are on the crystal's structure and ground state.", "Without a U, the gap in r²SCAN of a compound with moments on an open d shell can be several times too narrow."]}, "run_times": {"this_calculation": ["Drawing of randomly displaced supercells: 2 s on 4 vCPUs (Intel Xeon).", "r²SCAN single point, 82 runs (spin-polarised): from 15 s (54 atoms, 2×2×2 k-mesh) to 91 s (90 atoms, 12 k-points) on 16 vCPUs (AMD EPYC), summing to 58 min.", "Together these used 16 vCPU-hours."]}}